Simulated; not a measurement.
{"what": "The passage of one He atom from the gas through monolayer 1H-MoS₂ with one S vacancy in the upper face.", "series": ["Gases through monolayer 1H-MoS₂ with one S vacancy in the upper face (the gas changes)", "He through openings in monolayer 1H-MoS₂ (the opening changes)", "He through sheets with one chalcogen vacancy in the upper face (the sheet changes)"], "method": "Plane-wave PAW DFT in VASP 6.6.1, with Gaussian smearing of 0.01 eV, and a correction of the energy for the cell's dipole. Structures, and every value that names no other method, are from r²SCAN+rVV10 on Γ alone, at its own lattice constant. Structures, paths and vibrations are on quicker settings (450 eV, coarser grids and softer datasets), and the values under energies are single points at 500 eV. At each minimum and top the next lower total moment was tried too. So was the next higher, if the free guest and the empty sheet have that much, if moments were opposed, or if the gap for turning a spin was under 1.2 eV. Where a low-lying state had two or more unpaired electrons on separate atoms, one start with those opposed was tried as well. The values of HSE06+D3(BJ), rev-vdW-DF2, RPBE+D3(0) are single points at those structures, from r²SCAN+rVV10's lowest spin state and any of another total within 0.4 eV, and not their own minima or saddles. HSE06's coarse exchange grid moves a helium atom's energy with its place, so each of its values counts from the lone atom at that same place. D3 is added by the library dftd3, with no three-body term. Each value under energies includes the change that r²SCAN+rVV10 gave on a shifted 2×2 k-mesh. The periodic cell is neutral, with one guest, and the sheet free-standing, with no substrate or field. Spin is collinear, with no spin–orbit coupling. Energies are static, with no zero-point or thermal terms, except where they say so.", "search": "The learned potential PET-MAD-S 1.6 proposed the structures. It relaxed the gas from 36 random places and turns within the sheet, each at a fixed height and within 2.0 Å of the defect's middle, and from ten above it. From 6 of the lowest of those in which the gas and the sheet stayed whole, it pulled the gas out to both sides, which gave 6 whole ways through. r²SCAN+rVV10 followed the lowest 2 unlike ones from end to end, by our own optimiser: each image was relaxed across the path, with a spring to its proposed place, and the saddles of any highest humps were then converged with no spring. A saddle's order was tested only in the gas's own vibrations. Minima were relaxed in r²SCAN+rVV10 with every atom free and the cell fixed. No way was tried on which the gas comes out in pieces or changes atoms with the sheet, and reactions weren't searched for, so a lower route or minimum may exist.", "lab_check": "This kind missed four of its five marks against measurements, in r²SCAN+rVV10, one of them only for want of two rates. The barriers out of bilayer silica's cage for Ar, Kr and Xe are 1% under, 11% over and 22% over those that we infer from release temperatures on Ru (Zhong et al., Adv. Funct. Mater. 29, 1806583), so their rise from Ar to Xe is 57% too steep. Ten wells on graphene are 19% deeper in all than values scaled from graphite's, and neon's twice as deep. Three wells' heights are within 4%. Of twelve measured limits on rates through perfect sheets, ten are met, and for two we have no rate. We found no measured barrier for a known vacancy, boundary or hole, so those are unchecked.", "known_errors": "The search can miss a lower path or minimum. Eight random cases were searched again, harder and from another seed: seven gave the same within 2 meV, and one a top 16% higher. In cells 1.8 times as large, three cases on graphene and h-BN had tops and wells within 7%. The other functionals are at the main one's lattice constant, so part of their spread is strain. In graphene and h-BN, RPBE gains about 0.8 eV for each Å by which the sheet's bonds lengthen in all, which can be most of a low barrier, and rev-vdW-DF2 a third of that. On the chalcogenides that turns the relaxations' noise into up to 0.01 eV, or all of helium's well. ", "definitions": "Energies count from the free, relaxed gas and the empty sheet, unless they say otherwise. The path runs from above the sheet to below it. A height is that of the gas's centre of mass over the sheet's middle plane, as that lies about the opening. A well is a minimum in which the gas is whole, and none of its atoms lies within 1.2 times their covalent radii's sum of one of the sheet's. A minimum that fails that test counts as bonded, but for a noble gas's. The energy that is simply called the well's is that of the lowest before the path's first hump, or where the faces are alike, of any deeper one after its last, whose mirror image would come first. One within the opening is any between the first and last humps, and can lie outside the sheet. The contacts are the shortest, and the tightest for the atoms' covalent radii, and needn't be whole shells. An element's widening is the mean move, away from the gas and within the sheet's plane, of its atom that is nearest to the gas and any up to 0.3 Å further.", "empty_sheet": {"cell": "Mo27S53", "lattice_constant_A": 3.176, "faces_are_alike": false, "widest_straight_channel_radius_to_the_nuclei_A": 1.77, "cell_moment_muB": 0, "gap_between_the_cells_levels_at_Γ_eV": {"r²SCAN+rVV10": 1.26, "HSE06+D3(BJ)": 1.72}, "about": "It was relaxed from the lowest form that an earlier search, in our DFT code, had found from starts near the plain cut. One whose atoms have hopped to other sites could be lower.", "largest_move_as_the_opening_relaxed_A": 0.1}, "free_gas": {"moment_muB": 0}, "energies": {"top_over_the_free_gas_eV": {"r²SCAN+rVV10": 5.18, "HSE06+D3(BJ)": 5.13, "rev-vdW-DF2": 5.1, "RPBE+D3(0)": 5.3}, "well_over_the_free_gas_eV": {"r²SCAN+rVV10": -0.021, "HSE06+D3(BJ)": -0.037, "rev-vdW-DF2": -0.026, "RPBE+D3(0)": -0.031}, "top_over_the_well_eV": {"r²SCAN+rVV10": 5.2, "HSE06+D3(BJ)": 5.17, "rev-vdW-DF2": 5.13, "RPBE+D3(0)": 5.33}}, "agreement": {"top_over_the_free_gas": "The 4 functionals span 0.20 eV (4% of r²SCAN+rVV10's value), and agree on the sign.", "well_over_the_free_gas": "The 4 functionals span 0.016 eV (76% of r²SCAN+rVV10's value), and agree on the sign."}, "the_gas's_vibrations_per_cm": {"about": "Harmonic, with the sheet held still, and negative where imaginary. Those under about 100 are within the noise.", "at_the_top": [809, 878], "along_the_path": -251}, "what_zero_point_energy_would_add_to_the_top_eV": 0.105, "rates": {"about": "Passages a second through one opening, from the gas at 1 bar, by harmonic transition-state theory with no tunnelling: the prefactor times exp(−top/kT). The prefactor has the ideal gas's free energy, and its vibrations and zero-point energy, free and at the top, with the sheet held still and soft or imaginary modes taken as at least 50 cm⁻¹. It counts one saddle, however many alike there are, and assumes that the opening is empty, so it's rough, by a factor of ten or more. A method whose rate would exceed that at which the gas arrives at the channel is left out.", "at_25_C": {"the_gas's_entropy_J_per_mol_K": 126, "log10_of_arrivals_per_s": 8.9, "log10_of_the_prefactor_per_s": 5.5, "log10_of_the_rate_per_s": {"r²SCAN+rVV10": -82.0, "HSE06+D3(BJ)": -81.2, "rev-vdW-DF2": -80.7, "RPBE+D3(0)": -84.1}, "spread_in_decades": 3.4}, "at_400_C": {"the_gas's_entropy_J_per_mol_K": 143, "log10_of_arrivals_per_s": 8.7, "log10_of_the_prefactor_per_s": 6.1, "log10_of_the_rate_per_s": {"r²SCAN+rVV10": -32.6, "HSE06+D3(BJ)": -32.3, "rev-vdW-DF2": -32.0, "RPBE+D3(0)": -33.5}, "spread_in_decades": 1.5}}, "well_before_the_top": {"height_A": 3.95, "from_the_axis_A": 0.01, "closest_contacts_A": ["He to Mo 4.32", "He to Mo 4.32", "He to Mo 4.33", "He to S 3.85", "He to S 3.86", "He to S 3.86"], "bader_charge_e": -0.01, "largest_move_of_a_sheet_atom_A": 0.0, "cell_moment_muB": 0, "gap_between_the_cells_levels_at_Γ_eV": {"r²SCAN+rVV10": 1.25, "HSE06+D3(BJ)": 1.72}}, "top_of_the_path": {"height_A": -0.78, "from_the_axis_A": 1.72, "closest_contacts_A": ["He to Mo 1.77"], "bader_charge_e": -0.1, "widening_A": {"Mo": 0.13}, "largest_move_of_a_sheet_atom_A": 0.31, "cell_moment_muB": 0, "largest_opposed_moments_in_the_atoms'_spheres_muB": {"r²SCAN+rVV10": [0.48, -0.39], "HSE06+D3(BJ)": [0.68, -0.57]}, "gap_between_the_cells_levels_at_Γ_eV": {"r²SCAN+rVV10": 0.54, "HSE06+D3(BJ)": 1.07}, "energy_of_deforming_the_sheet_alone_eV": 1.1}, "path": {"about": "In r²SCAN+rVV10 on the quicker settings and the coarser mesh, with the smearing's entropy. Here energies count from the first image, in which the gas is already near the sheet, at about -0.01 eV from the free gas. The images include the saddles that were climbed. The others are only roughly relaxed, on springs, and can lie a few per cent over those. Of two humps that mirror each other only one was climbed. ", "images_height_A": [4.61, 4.08, 3.58, 3.24, 2.78, 2.31, 1.82, 1.32, 0.83, 0.4, -0.04, -0.78, -1.49, -2.0, -2.52, -3.03, -3.55, -4.05, -4.57], "images_eV": [0.0, -0.01, 0.0, 0.03, 0.15, 0.51, 1.2, 1.99, 2.95, 4.03, 4.6, 5.18, 3.77, 2.25, 1.12, 0.46, 0.14, 0.03, 0.01], "saddles": [{"height_A": -0.78, "eV": 5.18}], "other_paths_tops_eV": [5.18]}, "structures": {"about": "Cartesian positions in Å, from r²SCAN+rVV10, of the guest and then of 24 of the sheet's atoms about its way.", "cell": [[14.29, 8.25, 0.0], [-14.29, 8.25, 0.0], [0.0, 0.0, 17.0]], "empty": ["Mo 3.14 -1.81 -0.03", "S 4.72 -2.73 1.55", "S 4.76 -2.75 -1.56", "Mo 1.53 0.89 -0.08", "S 3.08 0.00 1.52", "S 3.17 0.02 -1.60", "Mo 4.74 0.92 0.00", "Mo -1.53 0.89 -0.08", "S 0.00 0.00 -1.66", "S -1.54 2.67 1.52", "S -1.60 2.73 -1.60", "Mo 0.00 3.63 -0.03", "S 1.54 2.67 1.52", "S 1.60 2.73 -1.60", "Mo 3.17 3.65 0.00", "Mo -3.14 -1.81 -0.03", "S -1.54 -2.67 1.52", "S -1.56 -2.75 -1.60", "Mo 1.58 -4.57 0.00", "Mo 0.00 -1.77 -0.08", "S 1.54 -2.67 1.52", "S 1.56 -2.75 -1.60", "S -3.08 0.00 1.52", "S -3.17 0.02 -1.60"], "well_before_the_top": ["He 0.01 -0.01 3.86", "Mo 3.14 -1.81 -0.03", "S 4.72 -2.73 1.55", "S 4.76 -2.75 -1.56", "Mo 1.53 0.89 -0.08", "S 3.08 0.00 1.52", "S 3.17 0.02 -1.60", "Mo 4.74 0.92 0.00", "Mo -1.53 0.89 -0.08", "S 0.00 0.00 -1.66", "S -1.54 2.67 1.52", "S -1.60 2.73 -1.60", "Mo 0.00 3.63 -0.03", "S 1.54 2.67 1.52", "S 1.60 2.73 -1.60", "Mo 3.17 3.65 0.00", "Mo -3.14 -1.81 -0.03", "S -1.54 -2.67 1.52", "S -1.57 -2.75 -1.60", "Mo 1.58 -4.57 0.00", "Mo 0.00 -1.77 -0.08", "S 1.54 -2.67 1.52", "S 1.56 -2.75 -1.60", "S -3.08 0.00 1.52", "S -3.17 0.02 -1.60"], "top_of_the_path": ["He 1.61 -0.61 -0.95", "Mo 3.27 -1.91 -0.09", "S 4.76 -2.75 1.56", "S 4.86 -2.81 -1.60", "Mo 1.55 1.02 -0.25", "S 3.06 0.01 1.35", "S 3.44 0.08 -1.74", "Mo 4.83 0.95 -0.03", "Mo -1.62 0.90 -0.09", "S -0.23 0.05 -1.76", "S -1.52 2.67 1.52", "S -1.65 2.75 -1.61", "Mo 0.00 3.64 -0.08", "S 1.53 2.65 1.45", "S 1.61 2.84 -1.72", "Mo 3.17 3.66 -0.04", "Mo -3.19 -1.83 -0.01", "S -1.58 -2.68 1.54", "S -1.67 -2.80 -1.63", "Mo 1.58 -4.58 -0.01", "Mo -0.14 -1.83 -0.14", "S 1.53 -2.64 1.43", "S 1.58 -2.81 -1.63", "S -3.10 -0.01 1.55", "S -3.25 0.01 -1.57"]}, "run_times": ["r²SCAN+rVV10 relaxations of the perfect sheet's unit in VASP, at eight lattice constants (3 atoms): 1,317 s on 8 vCPUs (AMD EPYC).", "r²SCAN+rVV10 relaxation in VASP, with any trials of other spin states, 5 runs (80 to 81 atoms): 375 to 592 s each on 32 vCPUs (AMD EPYC, Intel Xeon).", "a search for resting places and paths, by the learned potential PET-MAD-S 1.6 (81 atoms): 583 s on 8 vCPUs (AMD EPYC).", "r²SCAN+rVV10 relaxation of one image across its path, in VASP, 40 runs (81 atoms): 424 to 3,636 s each on 16 vCPUs (AMD EPYC, Intel Xeon).", "r²SCAN+rVV10 search for a saddle in VASP, with the guest's vibrations and any trials of other spin states there, 2 runs (81 atoms): 4,497 to 6,641 s each on 32 vCPUs (AMD EPYC).", "single points in VASP, with any trials of other spin states, by r²SCAN+rVV10, rev-vdW-DF2, RPBE+D3(0), 3 runs (80 to 81 atoms): 4,031 to 23,278 s each on 16 vCPUs (AMD EPYC).", "single points in VASP, with any trials of other spin states, by r²SCAN+rVV10, HSE06+D3(BJ), 3 runs (80 to 81 atoms): 2,111 to 15,838 s each on 32 vCPUs (AMD EPYC).", "single points in VASP, with any trials of other spin states, by r²SCAN+rVV10, HSE06+D3(BJ), 3 runs (1 atoms): 128 to 157 s each on 8 vCPUs (AMD EPYC).", "single points in VASP, with any trials of other spin states, by r²SCAN+rVV10 (80 atoms): 4,619 s on 16 vCPUs (AMD EPYC).", "single points in VASP, with any trials of other spin states, by r²SCAN+rVV10, rev-vdW-DF2, RPBE+D3(0) (1 atoms): 272 s on 8 vCPUs (AMD EPYC).", "single points in VASP, with any trials of other spin states, by r²SCAN+rVV10 (1 atoms): 49 s on 8 vCPUs (AMD EPYC)."]}